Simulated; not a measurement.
{"series": "Permittivity and gap: anatase TiO₂ with 1 Al for Ti and 1 M for Ti in 16 formula units, in the lowest arrangement found, stress-free", "what_changes": "M", "about": "These values are gathered from the members' own records, and the series may have further members that aren't given here. A pair of members is compared in the methods that have both. The methods disagree on it if two put it in opposite orders, each by more than any stated margin, and it's otherwise too close to tell if one is within that margin. Signs are counted likewise. A percentage is null where the mean size is within the margin. Agreement between methods doesn't show that they're right.", "quantities": [{"quantity": "1000 over the mean static permittivity", "methods_and_checks": ["DFT in VASP at 0 K, in small ordered cells, from structures that the learned potential PET-MAD proposed. Each functional has its own relaxations. A ferroelectric cell's permittivity is that of one frozen domain. So a dopant or strain that makes it more polar can lower it here, and yet raise it at room temperature, by bringing the Curie point nearer. No such permittivity has a check against measurements. Of the checks against measurements that bear on such cells, r²SCAN+rVV10 passed 1 and missed 3, as the members' records say. It missed the check of changes with doping and alloying. A doped cell is one arrangement in one shape of cell, either of which can decide the sign of a change."], "members": [{"member": "P", "note": "As the cell repeats, its added Al and P atoms form endless rows of sites under 4 Å apart. By formal charges, its ions' shifts give a polarisation in µC/cm² of 10.7 in r²SCAN+rVV10, 10.5 in PBEsol and 10.4 in the LDA. Its own record lists a doubt.", "r²SCAN+rVV10": 28.5, "PBEsol": 26.5, "LDA": 29.8}, {"member": "Sb", "note": "As the cell repeats, its added Al and Sb atoms form endless rows of sites under 4 Å apart.", "r²SCAN+rVV10": 26.2, "PBEsol": 24.2, "LDA": 27.9}, {"member": "Ta", "note": "As the cell repeats, its added Al and Ta atoms form endless rows of sites under 4 Å apart.", "r²SCAN+rVV10": 24.4, "PBEsol": 22.4, "LDA": 25.9}, {"member": "V", "note": "As the cell repeats, its added Al and V atoms form endless rows of sites under 4 Å apart. By formal charges, its ions' shifts give a polarisation in µC/cm² of 3.2 in r²SCAN+rVV10, 3.2 in PBEsol and 2.8 in the LDA. Its own record lists a doubt.", "r²SCAN+rVV10": 18.0, "PBEsol": 19.7, "LDA": 23.2}], "agreement": {"margin": 0.4, "all methods": {"on_each_member's_sign": {"agree": 4, "disagree": 0}, "on_each_pair's_order": {"agree": 6, "disagree": 0}}, "PBEsol against r²SCAN+rVV10": {"on_each_member's_sign": {"agree": 4, "disagree": 0}, "on_each_pair's_order": {"agree": 6, "disagree": 0}, "mean_difference": -1.08, "mean_absolute_difference_as_percent_of_the_mean_size": 7.9, "mean_absolute_difference_in_changes_between_members_as_percent_of_their_mean_size": 33.3}, "LDA against r²SCAN+rVV10": {"on_each_member's_sign": {"agree": 4, "disagree": 0}, "on_each_pair's_order": {"agree": 6, "disagree": 0}, "mean_difference": 2.42, "mean_absolute_difference_as_percent_of_the_mean_size": 10.0, "mean_absolute_difference_in_changes_between_members_as_percent_of_their_mean_size": 35.7}}}, {"quantity": "the permittivity between fields of ±1 MV/cm along the most polarisable axis", "methods_and_checks": ["DFT in VASP at 0 K, in small ordered cells, from structures that the learned potential PET-MAD proposed. Each functional has its own relaxations. Of the checks against measurements that bear on such cells, r²SCAN+rVV10 passed none and missed 1, as the members' records say. A doped cell is one arrangement in one shape of cell, either of which can decide the sign of a change."], "members": [{"member": "P", "note": "As the cell repeats, its added Al and P atoms form endless rows of sites under 4 Å apart. Its own record lists a doubt.", "r²SCAN+rVV10": 43.4, "PBEsol": 46.8, "LDA": 39.0}, {"member": "Sb", "note": "As the cell repeats, its added Al and Sb atoms form endless rows of sites under 4 Å apart.", "r²SCAN+rVV10": 46.8, "PBEsol": 51.3, "LDA": 43.3}, {"member": "Ta", "note": "As the cell repeats, its added Al and Ta atoms form endless rows of sites under 4 Å apart.", "r²SCAN+rVV10": 49.8, "PBEsol": 54.3, "LDA": 46.2}, {"member": "V", "note": "As the cell repeats, its added Al and V atoms form endless rows of sites under 4 Å apart. Its own record lists a doubt.", "r²SCAN+rVV10": 67.8, "PBEsol": 64.6, "LDA": 52.2}], "agreement": {"margin": 1.6, "all methods": {"on_each_member's_sign": {"agree": 4, "disagree": 0}, "on_each_pair's_order": {"agree": 6, "disagree": 0}}, "PBEsol against r²SCAN+rVV10": {"on_each_member's_sign": {"agree": 4, "disagree": 0}, "on_each_pair's_order": {"agree": 6, "disagree": 0}, "mean_difference": 2.3, "mean_absolute_difference_as_percent_of_the_mean_size": 7.5, "mean_absolute_difference_in_changes_between_members_as_percent_of_their_mean_size": 31.8}, "LDA against r²SCAN+rVV10": {"on_each_member's_sign": {"agree": 4, "disagree": 0}, "on_each_pair's_order": {"agree": 6, "disagree": 0}, "mean_difference": -6.77, "mean_absolute_difference_as_percent_of_the_mean_size": 13.0, "mean_absolute_difference_in_changes_between_members_as_percent_of_their_mean_size": 48.7}}}, {"quantity": "the gap, in eV", "methods_and_checks": ["DFT in VASP at 0 K, in small ordered cells, from structures that the learned potential PET-MAD proposed. Each functional has its own relaxations, but for the hybrids and any G₀W₀, which are on the r²SCAN+rVV10 structures. Of the checks against measurements that bear on such cells, HSE06 passed 1 and missed none, as the members' records say. A doped cell is one arrangement in one shape of cell, either of which can decide the sign of a change."], "members": [{"member": "P", "note": "As the cell repeats, its added Al and P atoms form endless rows of sites under 4 Å apart. Its own record lists a doubt.", "r²SCAN+rVV10": 2.51, "PBEsol": 2.12, "LDA": 2.09, "HSE06": 3.66, "dielectric-dependent hybrid": 3.63}, {"member": "Sb", "note": "As the cell repeats, its added Al and Sb atoms form endless rows of sites under 4 Å apart.", "r²SCAN+rVV10": 2.57, "PBEsol": 2.19, "LDA": 2.15, "HSE06": 3.75, "dielectric-dependent hybrid": 3.64}, {"member": "Ta", "note": "As the cell repeats, its added Al and Ta atoms form endless rows of sites under 4 Å apart.", "r²SCAN+rVV10": 2.57, "PBEsol": 2.18, "LDA": 2.15, "HSE06": 3.73, "dielectric-dependent hybrid": 3.61}, {"member": "V", "note": "As the cell repeats, its added Al and V atoms form endless rows of sites under 4 Å apart. Its own record lists a doubt.", "r²SCAN+rVV10": 2.23, "PBEsol": 1.98, "LDA": 1.94, "HSE06": 3.36, "dielectric-dependent hybrid": 3.25}], "agreement": {"margin": 0.02, "all methods": {"on_each_member's_sign": {"agree": 4, "disagree": 0}, "on_each_pair's_order": {"agree": 3, "disagree": 0, "too_close_to_tell": 3}}, "PBEsol against r²SCAN+rVV10": {"on_each_member's_sign": {"agree": 4, "disagree": 0}, "on_each_pair's_order": {"agree": 5, "disagree": 0, "too_close_to_tell": 1}, "mean_difference": -0.352, "mean_absolute_difference_as_percent_of_the_mean_size": 14.3, "mean_absolute_difference_in_changes_between_members_as_percent_of_their_mean_size": 39.8}, "LDA against r²SCAN+rVV10": {"on_each_member's_sign": {"agree": 4, "disagree": 0}, "on_each_pair's_order": {"agree": 5, "disagree": 0, "too_close_to_tell": 1}, "mean_difference": -0.387, "mean_absolute_difference_as_percent_of_the_mean_size": 15.7, "mean_absolute_difference_in_changes_between_members_as_percent_of_their_mean_size": 36.1}, "HSE06 against r²SCAN+rVV10": {"on_each_member's_sign": {"agree": 4, "disagree": 0}, "on_each_pair's_order": {"agree": 5, "disagree": 0, "too_close_to_tell": 1}, "mean_difference": 1.16, "mean_absolute_difference_as_percent_of_the_mean_size": 46.8, "mean_absolute_difference_in_changes_between_members_as_percent_of_their_mean_size": 14.8}, "dielectric-dependent hybrid against r²SCAN+rVV10": {"on_each_member's_sign": {"agree": 4, "disagree": 0}, "on_each_pair's_order": {"agree": 3, "disagree": 0, "too_close_to_tell": 3}, "mean_difference": 1.06, "mean_absolute_difference_as_percent_of_the_mean_size": 43.0, "mean_absolute_difference_in_changes_between_members_as_percent_of_their_mean_size": 30.6}}}]}